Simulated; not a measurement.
{"formula": "Cu2AlBS4", "space_group": "I-4", "property": "band gap under pressure", "method": {"name": "r²SCAN, from cells of slightly less and more volume with the shape and atoms relaxed, at 0 K", "program": "dft", "known_error": "In our tests of r²SCAN on nine mostly stiff crystals without moments, the gap's dE/d ln V was on average 1.0 eV from the measured one and its dE/dP 7 meV per GPa, though a soft crystal's error per GPa can be many times that."}, "notes": ["The remaining notes are on the crystal's structure and ground state.", "r²SCAN puts Cu's and Ag's filled d levels too high, so such a compound's gap is typically 0.6 to 1.1 eV too narrow, and can close."], "values": {"gap_slope_with_pressure_meV_per_GPa": -11.2, "gap_slope_with_log_volume_eV": 1.15, "least_direct_gap_slope_with_log_volume_eV": 1.15, "hydrostatic_bulk_modulus_GPa": 103}, "structure": {"cell": {"a": 5.122, "c": 9.849}, "sites": [["Cu", "2a", 0, 0, 0], ["Cu", "2c", 0, 0.5, 0.25], ["Al", "2b", 0, 0, 0.5], ["B", "2d", 0, 0.5, 0.75], ["S", "8g", 0.2191, 0.2794, 0.6362]], "relaxed_in": "r²SCAN", "starting_structure": "a calculated one, made by putting other elements into a structure from the Materials Project or the Crystallography Open Database and relaxing it with the learned potential PET-OMat"}, "ground_state": {"method": "r²SCAN", "program": "dft", "energy_above_hull_meV_per_atom": 12, "band_gap_eV": 2.15, "magnetic_order": "none"}, "notes_on_the_results": {"notes": ["With 2% less and more volume (steps of 0.02 in ln V), and the shape and atoms relaxed, the pressure changes by +2.16 and −1.97 GPa, which is a bulk modulus of 103 GPa. Each 1% of volume changes a by 0.37% and c by 0.27%.", "The r²SCAN gap changes by −23 meV when squeezed and by +23 meV when stretched, so dE/d ln V is 1.15 eV and dE/dP is −11.2 meV per GPa.", "The gap stays direct, so the least direct gap has nearly the same slope."]}, "run_times": {"this_property": ["r²SCAN relaxation in a fixed cell, 5 runs (8 atoms, 300 k-points): from 6 s (1 step) to 18 s (3 steps) on 16 vCPUs (AMD EPYC), summing to 61 s.", "r²SCAN single point with band energies, 3 runs (8 atoms, 75 k-points, bands at 24 k-points): 7 to 9 s each on 4 vCPUs (AMD EPYC), summing to 23 s.", "Together these used 18 vCPU-minutes."]}}